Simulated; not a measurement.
{"formula": "Ba3SiS5", "space_group": "I4/mcm", "property": "refractive index and optical absorption", "method": {"name": "r²SCAN+rVV10 by independent particles, moved to HSE06's gap, without excitons, local fields, phonons or spin–orbit coupling", "program": "dft", "known_error": "In our tests on 54 crystals with direct gaps over 1.2 eV, it missed the refractive index measured below the gap by 3% on average, while Abbe numbers were about a quarter too high, and absorption near the edge was often only half the measured."}, "notes": ["The onsets share the error of HSE06's gap. In our tests on 150 semiconductors to which it gave 1 to 4 eV, HSE06 missed the measured gap by 0.3 eV on average, and was up to about 1 eV too narrow in ionic ones.", "Coordinates of k are in the reciprocal axes of the conventional cell.", "The remaining notes are on the crystal's structure and ground state.", "The gap in r²SCAN+rVV10 is typically 20 to 30% too narrow, by our tests."], "structure": {"cell": {"a": 8.428, "c": 13.456}, "sites": [["Ba", "4a", 0, 0, 0.25], ["Ba", "8h", 0.1654, 0.6654, 0], ["Si", "4b", 0, 0.5, 0.25], ["S", "4c", 0, 0, 0], ["S", "16l", 0.1409, 0.6409, 0.3453]], "relaxed_in": "r²SCAN+rVV10", "starting_structure": "a calculated one from the Alexandria database"}, "values": {"refractive_index_at_long_wavelengths": 2.21, "electronic_permittivity": 4.89, "refractive_index_at_589_nm": 2.3, "refractive_index_at_589_nm_by_polarisation": {"across c": 2.29, "along c": 2.3}, "birefringence_at_long_wavelengths": 0.004, "birefringence_at_589_nm": 0.005, "abbe_number": 20, "onset_of_direct_absorption_at_1_per_μm_eV": 3.74, "onset_above_band_gap_eV": 0.59, "onset_of_direct_absorption_at_10_per_μm_eV": 4.43, "direct_absorption_at_589_nm_per_μm": 0, "efficiency_of_an_ideal_solar_cell_0.5_μm_thick_by_direct_absorption_percent": 0.6}, "ground_state": {"method": "r²SCAN+rVV10", "program": "dft", "energy_above_hull_meV_per_atom": 21, "magnetic_order": "none"}, "notes_on_the_results": {"notes": ["Every transition is moved up by 0.62 eV, which makes the least direct gap 3.15 eV, as in HSE06. That is also its band gap.", "The transition across r²SCAN+rVV10's least direct gap, at the zone-boundary point k = (0, 0, 1), is forbidden or nearly so: its Kane energy 2|p|²/m is under 0.01 eV. The first transition at that point whose mean Kane energy is 1 eV or more lies 1.49 eV higher.", "Direct absorption that is under 1 per μm, but can still matter in a thick piece, begins at the least direct gap of 3.15 eV.", "Some polarisation reaches 1 per μm at 3.72 eV, and at 3.81 eV all of them do, a spread of 0.09 eV. By axis, it is first reached at 3.72 eV across c and 3.81 eV along c.", "Up to 10 eV, the mean ε₂, smoothed by 0.1 eV, has a peak of 8.4 at 8.3 eV.", "Sunlight (AM1.5G) offers 1.2 mA/cm² above the band gap of 3.15 eV, of which a film 500 nm thick on a mirror, with no reflection at its front, absorbs 0.2. With only the radiative loss of a perfect absorber with that gap, a film's efficiency would be 0.6%.", "The remaining notes are on the crystal's structure and ground state.", "The crystal lies 21 meV per atom above another structure of this formula, a measured one (COD 2107161) in space group Pnma."]}, "run_times": {"this_property": ["HSE06 single point with band energies (18 atoms, 3×3×3 k-mesh, bands at 4 k-points): 19 s on 16 vCPUs (AMD EPYC).", "r²SCAN+rVV10 single point with independent-particle optics (18 atoms, 75 k-points, 180 bands, k·p interpolation between the k-points): 64 s on 4 vCPUs (AMD EPYC).", "r²SCAN+rVV10 single point with independent-particle optics (18 atoms, 75 k-points, 1 k-point for the optics, 68 empty bands): 41 s on 4 vCPUs (AMD EPYC).", "Together these used 12 vCPU-minutes."]}}